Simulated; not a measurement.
{"formula": "Na7O2I3", "space_group": "I4/mmm", "property": "Bader charges", "method": {"name": "r²SCAN, with Bader's analysis of the density", "program": "our DFT code", "known_error": "In our tests on over 100 crystals, our DFT code's and VASP's mean charges of an element differed by 0.01 e in the median, and by about 0.3 e at most, in perchlorates, where our DFT code's match a calculation with all the electrons."}, "notes": ["A Bader charge is not an oxidation state: in a salt it's usually smaller, and in an alloy it also counts how the atoms share the space.", "Our own script averages the atoms' charges, and gives any maximum of the density on a bond between two like atoms of a non-metal or metalloid to those atoms.", "The values leave out spin–orbit coupling.", "The remaining notes are on the crystal's structure and ground state.", "The gap in r²SCAN is typically 20 to 30% too narrow, by our tests."], "values": {"mean_charges_e": {"Na": 0.85, "O": -1.62, "I": -0.89}, "mean_basin_volumes_Å3": {"Na": 9.6, "O": 22.4, "I": 53.9}}, "structure": {"cell": {"a": 4.653, "c": 25.28}, "sites": [["Na", "2a", 0, 0, 0], ["Na", "4e", 0, 0, 0.1817], ["Na", "8g", 0, 0.5, 0.0929], ["O", "4e", 0, 0, 0.0921], ["I", "2b", 0, 0, 0.5], ["I", "4e", 0, 0, 0.3115]], "relaxed_in": "r²SCAN", "starting_structure": "a calculated one, made by putting other elements into a structure from the Materials Project or the Crystallography Open Database and relaxing it with the learned potential PET-OMat"}, "ground_state": {"method": "r²SCAN", "program": "our DFT code", "energy_above_hull_meV_per_atom": 0, "magnetic_order": "none"}, "run_times": {"this_property": ["Our DFT code, r²SCAN single point with Bader charges (12 atoms, 128 k-points): 22 s on 4 vCPUs (Intel Xeon)."]}}